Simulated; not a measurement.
{"formula": "WTeO6", "space_group": "Fm-3m", "property": "effective masses", "method": {"name": "r²SCAN without spin–orbit coupling or phonons, as the bare bands' conductivity masses, averaged over each edge's carriers at 300 K", "program": "The DFT code and BoltzTraP2 26.3.1", "known_error": "In our tests against HSE06 with spin–orbit coupling, r²SCAN's mean masses were 8% off for the electrons of 12 semiconductors and 13% off for the holes of nine, which were mostly too light."}, "notes": ["The distance to the next band is the least at one k-point, among the states within 0.1 eV of the edge.", "The remaining notes are on the crystal's structure and ground state.", "The gap in r²SCAN is typically 20 to 30% too narrow, by our tests."], "structure": {"cell": {"a": 7.548}, "sites": [["W", "4a", 0, 0, 0], ["Te", "4b", 0.5, 0.5, 0.5], ["O", "24e", 0.25, 0, 0]], "relaxed_in": "r²SCAN", "starting_structure": "a calculated one from the Materials Project"}, "values": {"electron_mass_mₑ": 0.32, "electron_density_of_states_mass_mₑ": 0.65, "effective_density_of_conduction_states_at_300_K_per_cm3": 1.3e+19, "conduction_bottom_at": "X", "distance_to_the_next_conduction_band_eV": 0.81, "hole_mass_mₑ": 1.7, "hole_density_of_states_mass_mₑ": 9.5, "effective_density_of_valence_states_at_300_K_per_cm3": 7.3e+20, "valence_top_at": "Γ", "distance_to_the_next_valence_band_eV": 0.0}, "ground_state": {"method": "r²SCAN", "program": "dft", "energy_above_hull_meV_per_atom": 58, "magnetic_order": "none"}, "notes_on_the_results": {"notes": ["Three bands meet at the valence top, to within 5 meV.", "The remaining notes are on the crystal's structure and ground state.", "Another structure of this formula, one from the Materials Project in space group R-3, lies 36 meV per atom below the crystal."]}, "run_times": {"this_property": ["r²SCAN single point with band energies, 5 runs (8 atoms, 5×5×5 k-mesh): from 4 s (bands at 1 k-point) to 10 s (bands at 215 k-points) on 4 vCPUs, summing to 32 s.", "r²SCAN single point with band energies, 2 runs (8 atoms, 5×5×5 k-mesh, bands at 320 k-points): 5 to 6 s each on 16 vCPUs (AMD EPYC).", "BoltzTraP2, band interpolation and Boltzmann transport (8 atoms, 4 bands, 381 irreducible k-points): 19 s on 4 vCPUs (AMD EPYC).", "Together these used 6.3 vCPU-minutes."]}}